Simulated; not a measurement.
{"title": "HBr splitting its H–Br bond, from starts over Ge and O, on bare rutile GeO₂(110)", "sort": "an etchant's dissociation", "process": "chemical etching, by neutral molecules or atoms in a vacuum, with no ions, light or solvent", "equation": "the surface + HBr(g) → Br (on 1 Ge) + H (on 1 O)", "notation": "A star marks an atom that is bound to the rest of the solid, a dot a dangling bond, and (g) one molecule or atom in the gas.", "surface": "bare rutile GeO₂(110).", "molecules": ["HBr, hydrogen bromide"], "series": [{"series": "A molecule parts over two of the surface's atoms (the proton's relay: none; the surface: bare rutile GeO₂(110); the atoms to which its halves are drawn: Ge and O)", "what_changes": "the etchant", "here": "HBr"}, {"series": "A molecule parts over two of the surface's atoms (the etchant: HBr; the proton's relay: none; the atoms to which its halves are drawn: a cation and O)", "what_changes": "the surface and its site", "here": "bare rutile GeO₂(110); Ge and O"}, {"series": "A molecule parts over two of the surface's atoms (the etchant: HBr; the proton's relay: none; the surface: bare rutile GeO₂(110); the atoms to which its halves are drawn: Ge and O; the earlier steps' gas: HBr)", "what_changes": "the number of earlier steps on that atom", "here": "0"}], "method": {"slab": "The slab was cut from the bulk crystal, with 4 trilayers, of which the lowest 2 are held. Its back is bare and relaxed. For this record DFT relaxed all but the 72 held atoms of the slab's 144 (Ge₄₈O₉₆), in a periodic cell of 10.62 by 10.62 Å at 72° (1.07 nm²) that is 27.5 Å high. The cell's sides and the held atoms' places were set beforehand, with our DFT code, another plane-wave PAW code.", "dft": "Plane-wave PAW DFT in VASP 6.6.1, with a cutoff of 500 eV, the Γ point alone, Gaussian smearing of 0.01 eV and a dipole correction. Each gas is one molecule in a box, at the same cutoff. The PAW datasets are VASP's Br_GW, Ge_d, H_GW and O_GW_new, whose projectors are applied in real space on slabs. Structures were converged on r²SCAN+rVV10's own forces, to 0.03 eV/Å unless a doubt says otherwise, by our optimiser, in which a learned potential only chooses the next point. Each energy is then a single point from a fresh start, with its total moment held at a whole number. Where a closed shell on a slab had orbitals that polarise easily, or a narrow gap, a start with opposed moments was tried too, and a triplet if that won, if the gap was narrow or, in r²SCAN+rVV10, if one atom had filled and empty levels close together. A molecule with a small gap was tried at other total moments. Other methods began from r²SCAN+rVV10's moments, and on a slab kept an open shell's total. The lowest state is given, and that search can miss a lower one. The values in HSE06-D3(BJ), rev-vdW-DF2 and RPBE are such single points on r²SCAN+rVV10's structures, and not those methods' own minima or saddles. RPBE has no dispersion term, so can put a state that dispersion binds, as it does a large adsorbed molecule, far too high. Short launches in RPBE start each run, seed its spins, and print the charges of r²SCAN+rVV10's orbitals, which they then hold still. Their energies and forces, of which VASP can warn, aren't used. HSE06's exact exchange is on VASP's coarser grid (PRECFOCK = Fast), which by an estimate puts about 1% of such cases off by 0.02 to 0.05 eV, or over 10% of a small value.", "search": "Paths were searched with the potential PET-MAD (PET-MAD-S 1.6, learned from r²SCAN without spin), with D3(BJ) added. From 2 choices of reacting atoms it relaxed 80 poses with the bonds half made, tried to climb from 2 of them to saddles, and drove the bonds from 10 other starts, and found 10 paths, repeats included. One of the lowest paths was then tried in DFT. A lower path, or another reaction altogether, may exist. Any barrier between the gas and the path's start wasn't searched for in DFT. Beside those counts, a second search from 22 new starts, with another learned potential, offered DFT no further path.", "zero_point_terms": "They are harmonic, from the vibrations of 11 atoms at and around the reacting bonds, with all the others held. DFT's are from central differences of 0.03 Å, which soften the turning of an X–H, so that a free H₂'s or HF's reads up to about 200i cm⁻¹. "}, "known_errors": ["This sort of step hasn't been checked against measurements. Where 17 saddles from the same search were set against experiments, mostly for small molecules on silicon and metals, r²SCAN+rVV10's energy from the gas was off by 0.38 eV on average (70% of their mean size), and too low in 16. These checks, and any counts of repeated searches, are from calculations in our DFT code, another code. The quickest 26 of 28 steps that were searched afresh in both codes had the same sort of outcome, though in one a search found only a part of the path. Their r²SCAN+rVV10 barriers and other energies differed by a mean 0.018 eV (under 2%), and by at most 0.05 eV but for two reaction energies (0.13 and 0.28 eV), whose searches probably found different products. The other 2 weren't compared.", "In a random 44 steps with a whole barrier, a harder search from another seed moved that by a mean 0.04 eV (3%), and lowered no highest saddle by over 0.05 eV, but in two it found only a barrier 0.3 or 0.5 eV (5 or 48%) higher. Of eight with a partial or stray path, it lowered one by 1.05 eV (75% of those barriers' mean). Of 11 with no barrier, it gave a saddle in one. ", "Energies are electronic ones, extrapolated to no smearing, with no zero-point, thermal or entropy terms and no spin–orbit coupling. They hold for this slab and coverage, and the slab's size wasn't varied for this case."], "doubts": ["Binding on this face changes with the number of layers. On the bare slab, split water is bound about 0.1 eV (7%) more weakly than with five or six."], "reacting_bonds": {"mechanism_searched": "The molecule's Br is drawn towards Ge, but may end elsewhere. Its H is drawn towards O, but may end elsewhere.", "site_and_mechanism": "over two atoms that aren't bonded", "bonds_to_break": ["Br145–H146"], "pairs_that_the_search_drew_together": ["Ge115–Br145", "O139–H146"]}, "outcome": "No barrier was found along this path. DFT followed it downhill to the reacted state. It starts 0.30 eV below the reactants apart, with the gas's nearest atom 2.6 Å from one of the surface's.", "values": [{"quantity": "barrier from the path's start to its end", "definition": "No saddle was found, in r²SCAN+rVV10. The other methods didn't test that.", "eV": {"r²SCAN+rVV10": 0.0}}, {"quantity": "reaction energy", "definition": "The energy of the path's end less that of the reactants apart. It's negative where the step releases energy. The product is the minimum in which this path ends, and may not be the lowest.", "eV": {"r²SCAN+rVV10": -1.94, "HSE06-D3(BJ)": -1.98, "rev-vdW-DF2": -1.71, "RPBE": -0.98}, "agreement": "The slab's 3 methods with dispersion agree on the sign, and span 0.27 eV, or 14% of r²SCAN+rVV10's value. RPBE, without dispersion, has the same sign as r²SCAN+rVV10.", "zero_point_term_to_add_eV": {"r²SCAN+rVV10": 0.16}}], "notes": ["A separate search over sites and conformers found no product of this equation alone that lies more than 0.05 eV below this path's."], "states": {"about": "All of these are r²SCAN+rVV10's, unless a key names another method. An atom's number is its place in the cell, and a bonded neighbour is any atom within about 1.3 times the sum of the covalent radii, which at a saddle can be a mere contact. Energies count from the surface before the step, with any arriving gas far away. Stiff vibrations are the harmonic ones above 1300 cm⁻¹, of the atoms around the reacting bonds alone. A slab's gap and edges are those of the whole thin slab at its k-points, surface states and underside included, so they aren't the material's own. Where a molecule has no bound empty level, its LUMO is a state of its box. The dipole is the whole cell's, and is positive where its positive end is on top. Bader's charges are from VASP's smooth valence density, in basins that critic2 found, and in tests lay up to 0.23 e from those of our DFT code (about 6% of Si's, and 10% of H's). ", "in_order": [{"state": "the surface before the step", "is": "a minimum", "bonded_neighbours_Å": {"Ge115": "O103 1.80, O132 1.87, O127 1.87, O138 1.87, O133 1.87", "O139": "Ge121 1.79, Ge126 1.79"}, "bader_charges_e": {"Ge115": 2.5, "O139": -1.21}, "gap_eV": {"r²SCAN+rVV10": 2.26, "HSE06-D3(BJ)": 3.49}, "band_edges_from_the_vacuum_eV": {"r²SCAN+rVV10": {"highest_filled": -8.28, "lowest_empty": -6.02}, "HSE06-D3(BJ)": {"highest_filled": -9.17, "lowest_empty": -5.68}}, "dipole_e_Å": -0.01}, {"state": "the arriving gas", "is": "a molecule of HBr", "lengths_Å": {"Br145–H146": 1.42}, "stiff_vibrations_per_cm": [2650], "bonded_neighbours_Å": {"Br145": "H146 1.42", "H146": "Br145 1.42"}, "bader_charges_e": {"Br145": -0.13, "H146": 0.13}, "homo_lumo_gap_eV": {"r²SCAN+rVV10": 6.77, "HSE06-D3(BJ)": 7.31}}, {"state": "the path's start", "is": "no minimum, but the point from which DFT's free relaxation began, as the potential's search placed it", "energy_eV": -0.3, "lengths_Å": {"Br145–H146": 1.42, "Ge115–Br145": 4.32, "O139–H146": 2.58}}, {"state": "the path's end", "is": "a minimum", "energy_eV": -1.94, "lengths_Å": {"Br145–H146": 2.3, "Ge115–Br145": 2.4, "O139–H146": 0.99}, "stiff_vibrations_per_cm": [3307], "bonded_neighbours_Å": {"Ge115": "O132 1.89, O127 1.89, O138 1.91, O133 1.91, O103 2.00, Br145 2.40", "O139": "H146 0.99, Ge126 1.93, Ge121 1.93", "Br145": "Ge115 2.40", "H146": "O139 0.99"}, "bader_charges_e": {"Ge115": 2.36, "O139": -1.31, "Br145": -0.47, "H146": 0.68, "sum over the atoms from the gas": 0.21}, "gap_eV": {"r²SCAN+rVV10": 2.14, "HSE06-D3(BJ)": 3.07}, "dipole_e_Å": 0.08}]}, "structures": {"about": "Positions in Å of the reacting groups and the atoms that hold them, with the vacuum along +z. The minima and saddles are r²SCAN+rVV10's. The slab is periodic in its plane, so two bonded atoms may be printed a cell apart.", "the path's start": "O103 8.80 2.52 14.68; Ge115 8.80 2.51 16.49; Ge121 11.78 0.83 16.87; Ge126 9.46 -0.85 16.87; O127 9.29 4.29 16.78; O132 6.96 2.61 16.78; O133 10.64 2.42 16.77; O138 8.31 0.74 16.77; O139 10.62 -0.01 17.95; Br145 9.36 1.87 20.72; H146 10.15 0.74 20.37", "the path's end": "O103 8.80 2.52 14.76; Ge115 8.80 2.52 16.76; Ge121 11.84 0.89 16.74; Ge126 9.39 -0.88 16.74; O127 9.33 4.33 16.70; O132 6.91 2.58 16.71; O133 10.70 2.41 16.66; O138 8.30 0.67 16.66; O139 10.62 0.00 17.94; Br145 8.88 2.40 19.16; H146 10.19 0.60 18.60"}, "run_times": ["search for the step's paths with the learned potential PET-MAD and D3(BJ) (146 atoms): 948 s on 16 vCPUs (AMD EPYC).", "starts for a second search with the learned potential PET-MAD and D3(BJ) (146 atoms): 289 s on 8 vCPUs (AMD EPYC).", "searches for saddles and their ends with a learned potential, and not DFT (146 atoms): 9 s on one shared H100.", "r²SCAN+rVV10 relaxation in VASP, with the learned potential PET-MAD choosing the steps, 2 runs (144 to 146 atoms): 778 to 1,096 s each on 32 vCPUs (AMD EPYC).", "r²SCAN+rVV10 single point in VASP, after a rough start in RPBE, 4 runs (144 to 146 atoms): 580 to 813 s each on 32 vCPUs (AMD EPYC, Intel Xeon).", "r²SCAN+rVV10 relaxation of a molecule in VASP, with the learned potential PET-MAD choosing the steps (2 atoms): 61 s on 8 vCPUs (AMD EPYC).", "r²SCAN+rVV10 single point of a molecule in VASP, after a rough start in RPBE (2 atoms): 95 s on 8 vCPUs (AMD EPYC).", "r²SCAN+rVV10 search for saddles and their ends in VASP, with the learned potential PET-MAD choosing the steps (146 atoms): 2,318 s on 32 vCPUs (AMD EPYC).", "search for the lowest product with the learned potential PET-MAD and D3(BJ) (146 atoms): 521 s on 16 vCPUs (AMD EPYC).", "rev-vdW-DF2 single point of a molecule in VASP, after a rough start in RPBE (2 atoms): 32 s on 8 vCPUs (AMD EPYC).", "RPBE single point of a molecule in VASP, after a rough start in RPBE (2 atoms): 15 s on 8 vCPUs (AMD EPYC).", "HSE06-D3(BJ) single point of a molecule in VASP, after a rough start in RPBE (2 atoms): 23 s on 8 vCPUs (AMD EPYC).", "rev-vdW-DF2 single point in VASP, after a rough start in RPBE, 2 runs (144 to 146 atoms): 678 to 842 s each on 16 vCPUs (AMD EPYC).", "RPBE single point in VASP, after a rough start in RPBE, 2 runs (144 to 146 atoms): 559 to 711 s each on 16 vCPUs (AMD EPYC).", "HSE06-D3(BJ) single point in VASP, after a rough start in RPBE, 2 runs (144 to 146 atoms): 1,445 to 1,663 s each on 32 vCPUs (AMD EPYC).", "r²SCAN+rVV10 force constants by finite differences in VASP, 2 runs (144 to 146 atoms): 12,002 to 13,425 s each on 32 vCPUs (AMD EPYC, Intel Xeon).", "r²SCAN+rVV10 force constants by finite differences in VASP (2 atoms): 238 s on 8 vCPUs (AMD EPYC)."]}